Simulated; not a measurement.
{"formula": "Bi4V2O11", "space_group": "P-1", "property": "point defect", "of": {"defect": "Pb on Bi's site", "site": ["Bi", "2i", 0.2617, 0.085, 0.346]}, "method": {"name": "HSE06 supercell at one k-point, with the atoms held where r²SCAN left them after a search in PBEsol, and corrected for its size", "program": "VASP 6.6.1, with our DFT code for the band gap and the permittivities, and pydefect 0.10.1 for the correction"}, "notes": ["Spin–orbit coupling is left out, and could move a level in the 6p shell of Pb by half an eV or more, though hardly one in its 6s shell.", "Only the nearest neighbours are listed, so longer bonds may be left out.", "In such a compound of Bi and V, HSE06's gap may be too wide as well as too narrow, and the levels' depths err with it."], "caution": "The crystal's structure or ground state is in some doubt; see the notes after the results.", "values": {"host_band_gap_eV": 3.3, "stable_charges": [1, -1], "transition_levels": [{"charges": "+1/-1", "above_valence_band_eV": 1.14, "below_conduction_band_eV": 2.16}]}, "structure": {"cell": {"a": 5.675, "b": 5.665, "c": 8.167, "alpha": 72.41, "beta": 86.84, "gamma": 85.68}, "sites": [["Bi", "2i", 0.2508, 0.4685, 0.6642], ["Bi", "2i", 0.2617, 0.085, 0.346], ["V", "2i", 0.2283, 0.7528, 0.0264], ["O", "1a", 0, 0, 0], ["O", "2i", 0.0168, 0.7629, 0.4939], ["O", "2i", 0.1142, 0.4876, 0.1516], ["O", "2i", 0.3386, 0.7291, 0.8324], ["O", "2i", 0.4376, 0.8053, 0.1438], ["O", "2i", 0.4877, 0.2574, 0.4879]], "relaxed_in": "r²SCAN", "starting_structure": "a calculated one from the Alexandria database"}, "ground_state": {"method": "r²SCAN", "program": "our DFT code", "energy_above_hull_meV_per_atom": 11, "magnetic_order": "none"}, "notes_on_the_results": {"notes": ["Charges from +1 to −1 were calculated, in a supercell of 68 atoms whose images lie 10.1 Å apart. There, at one mean-value k-point, away from Γ, VASP relaxed ten defect structures with PBEsol, and then, with r²SCAN, the best at each charge that the defect held. A relaxation stops, often at its first step in the second functional, once it is predicted to gain under 4 meV more in the first or 8 meV in the second, and that gain is counted. One that runs out of steps may have up to 50 meV left. The size correction (after Kumagai and Oba) uses a static permittivity of 26 to 53 by axis. Of two sites it is on the one that is lowest at a charge of −1, by 0.02 eV in PBEsol. Its other charges were started only there, and on another site its levels may differ.", "VASP then ran HSE06 on four of the defect's structures and on the perfect cell, with the atoms held. Those are the states that were stable in r²SCAN or might become so, and the hybrid hasn't tested any other charge. The valence-band top is the perfect cell's highest level, moved by r²SCAN's step from its k-point to the true top, and the gap of 3.3 eV is HSE06's by our DFT code. These values leave out spin–orbit coupling, which narrows the ground state's gap by 0.08 eV.", "As the Fermi level rises through the gap, the defect's charge goes from +1 to −1. (+1/−1) lies 1.14 eV above the valence-band top and 2.16 eV below the conduction-band bottom. It takes more than one electron at once (negative U), and there the charge 0 lies 0.37 eV higher.", "Counting from the valence-band top, the study from r²SCAN's energies, in the same gap, has (+1/−1) at 1.15 eV.", "At a charge of −1, it has 7 O at 2.41 to 2.71 Å, where Bi had 7 O at 2.23 to 2.73 Å. At a charge of +1, it has 6 O at 2.18 to 2.30 Å, where Bi had 6 O at 2.23 to 2.72 Å.", "The remaining notes are on the crystal's structure and ground state.", "Such an estimate is often off by about 10 meV per atom. The estimate rests on a structure that a learned potential relaxed, and DFT didn't.", "Another structure of this formula, one from the Materials Project in space group P2_1/c, lies 5 meV per atom below the crystal.", "Without spin–orbit coupling, a wide gap in r²SCAN of an oxide of Bi is typically within about 10% of the measured edge of absorption."], "on_the_method": {"known_error": "Only two deep acceptors' levels were checked, which were 0.06 and 0.13 eV deeper than measured."}}, "run_times": {"this_property": ["Our DFT code, r²SCAN single point (17 atoms, 48 k-points): 12 s on 4 vCPUs (AMD EPYC).", "Our DFT code, HSE06 single point with band energies (17 atoms, 48 k-points, bands at 2 k-points): 2.3 min on 16 vCPUs (AMD EPYC).", "Our DFT code, r²SCAN single point with band energies (17 atoms, 80 k-points, bands at 4 k-points): 10 s on 16 vCPUs (AMD EPYC).", "Our DFT code, r²SCAN DFPT Γ-point phonons, permittivity and Born charges with their ground state (17 atoms, 72 k-points, further k-points of its own for the field's response): 67 s on 16 vCPUs (AMD EPYC).", "Our DFT code, r²SCAN DFPT Γ-point phonons with their ground state (17 atoms, 280 k-points): 4.5 min on 16 vCPUs (AMD EPYC).", "pydefect, finite-size charge corrections, 18 runs: 2 to 4 s each on 4 vCPUs (AMD EPYC), summing to 44 s.", "Its runs, timed or not, include those on the perfect crystal, and the semilocal search for the defect's structures."]}}